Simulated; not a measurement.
{"defect": "a vacancy of O", "place": "2.2 Å into the amorphous SiO₂ from interface 1, Si₃N₄ under SiO₂", "stack": "SiO₂ on Si₃N₄ (model 2)", "series": ["the O vacancy in a stack of SiO₂ on Si₃N₄ (model 2), by its depth at interface 1, Si₃N₄ under SiO₂"], "model": "The clean cell has 264 atoms and is 11.3 × 11.3 Å in the plane. It repeats 14 Å of amorphous Si₃N₄ and 12 Å of amorphous SiO₂, with no vacuum. The two glasses are one small, fully bonded network, of about 2.8 g/cm³ in the nitride and 2.3 in the oxide. 11% of the nitride's atoms are H, which its band edges and permittivity leave out. The cell is one of 48 networks that were annealed by switching bonds under a model of springs, with 17 H atoms on chosen sorts of site. The learned potential PET-MAD relaxed the lowest, and r²SCAN chose among eight for a low energy, a clean gap and a usual density. The cell was aged until 47 anneals and pushes with PET-MAD proposed nothing that r²SCAN put 0.01 eV lower. r²SCAN then relaxed its atoms and its period. A real interface has many local structures, and this is only one.", "method": "Plane-wave PAW DFT in our DFT code, with waves that fade out about a cutoff of 510 eV and end at 561, the one k-point (¼, ¼, ¼) and 0.01 eV of Gaussian smearing. The meta-GGA r²SCAN and the screened hybrid HSE06 each relaxed all the atoms, at a fixed lattice. The learned potential PET-MAD, which knows no charge, relaxed 48 starts near this site and proposed 12 forms. Rough neutral single points, and then the relaxed states' orbitals, suggested which charges could be stable with the Fermi level between about -1.6 and 4.8 eV on HSE06's scale below. No charge past ±4 was tried, nor past ±2 in a cell that differs from the clean one only by an O atom or an added H. r²SCAN relaxed the likeliest forms, and some that were built by rule, with the charge +2, +1, 0, −1 or −2. In each charge that it held, it also relaxed any new form among the lowest two that another learned potential found from those forms and 32 or more distortions. That search had two rounds, whose starts and forms are counted together, repeats included. The second had more and other distortions, and handed up to twice as many forms to r²SCAN. HSE06 relaxed the lowest of them and further starts, with the charge +2, +1, 0, −1 or −2. Each charge's lowest state was then solved again, in every functional, with a free spin and a search for lower electronic states. A charge counts only if it stays at the defect. Its periodic images are removed by this study's own solution of Komsa and Pasquarello's model, with a Gaussian charge and a fitted dipole between layers of calculated permittivity, lined up at the far atoms. As a check, HSE06 relaxed each state again in a cell of twice the area, without that search. A layer's band edges are calculated apart, in the same functional on a k-mesh, and lined up by the potential at its inner atoms. They are the bulk material's, and lack a thin layer's confinement, though a monolayer's are those of the lone sheet. A crystal's have r²SCAN's shift from spin–orbit coupling, which nothing else has, and a glass's lie in the tails of its bands. No energy has vibrations or temperature.", "known_errors": "Against 10 measured levels of dangling bonds at Si and SiC under SiO₂, HSE06 was 0.58 eV off on average (28% of the gap). That failed our check, as it did no better between like cases than predicting no change. On Si its +1/0 levels were on average 0.31 eV too low (28%), and its 0/−1 levels 0.13 eV too high (12%). On SiC those of a C adatom over a second-layer C, which may not be the measured centre, were 2.01 eV too high (62%). Against 46 measured levels of main-group defects in bulk crystals, placed in the middle of such stacks' channels, HSE06 gave a value for 43, and was 0.13 eV off on average (7% of the gap). That missed our marks, but beat predicting no change between like cases. Against 24 measured levels of transition metals placed likewise, HSE06 was 0.18 eV off on average (13% of the gap). That passed our check. Against 9 measured levels in insulators, which are less surely assigned, HSE06 gave a value for 7, and was 0.54 eV off on average (8% of the insulator's calculated gap), mostly too low. That missed our marks, but beat predicting no change between like cases. Against 36 measured valence offsets at insulators, HSE06 was 0.73 eV off on average (36% of their size), mostly too low. That missed our marks, but beat predicting no change between like cases. HSE06's isotropic hyperfine couplings were a median of 22% from 9 measured ones. That missed our marks, but beat predicting no change between like cases. This stack's HSE06 barrier for holes from amorphous Si₃N₄ into amorphous SiO₂, as a mean over its interfaces, is 0.03 eV (1%) over one laboratory's measurement. At the nitride's K centre (a dangling bond on Si with three N behind it), HSE06 had the neutral's spin on that Si, as measured, at 6 of 6 sites, and the measured negative U at 2 of 6 sites (with no value at 1). The mean of its two levels was 1.22 eV too low (27% of the gap). This is no independent check. A 4×4 k-mesh moved r²SCAN's formation energies of seven defects by up to 0.03 eV (about 1%) in a stack on Si that is 12 Å wide, and a Si vacancy's by 0.18 eV (about 5%) in one of 11 Å. The search for forms had one round unless the method says two, and it can miss a lower one, above all in a glass. After one round, a harder search put some charge over 0.1 eV lower in r²SCAN in 18 of 70 random defects, by 0.55 eV on average (19% of those formation energies) and up to 1.3. After two, a third round did so in 8 of 50 others, by 0.47 eV on average (23% of those formation energies) and up to 1.0. A state with fewer than two unpaired electrons had our DFT code's light search for lower electronic states, and its standard one lowered none of 180 such states. In 139 defects, VASP's r²SCAN levels on the same structures differed by 0.02 eV on average (0.8% of the first layer's HSE06 gap).", "notes": ["The defect may have further levels in its own layer's wider gap, since a charge whose orbital lies in the bands of amorphous Si₃N₄ can't be kept on it here.", "At a level outside the gap of amorphous Si₃N₄, one of the two charges would in time give its carrier to those bands. It stays at the defect here, since this thin cell's gap is wider or its own atoms hold it."], "conventions": "Edges, levels and orbitals count from each functional's own valence edge of amorphous Si₃N₄, where that layer comes nearest to the defect. A formation energy has the Fermi level there, and exchanges atoms with O₂ molecules. Atoms keep their numbers in the clean stack. The near atoms' places count from the defect's centre, with z across the layers. Each is at its periodic image nearest that, so a bond may cross the cell's edge. An IAO charge is an atom's charge in our DFT code's intrinsic atomic orbitals. A distortion includes any shift of whole layers against each other, which so small a cell can exaggerate.", "the_site_in_the_clean_stack_in_HSE06": {"atoms": [{"atom": "O203", "bonds_angstrom": ["Si 1.618", "Si 1.640"], "bond_angles_degrees": [141.0], "iao_charge": -0.92}], "distances_between_its_neighbours_angstrom": [3.07]}, "band_edges_eV": {"HSE06": {"amorphous Si₃N₄": {"valence": 0.0, "conduction": 4.44}, "amorphous SiO₂": {"valence": -2.72, "conduction": 4.75}}, "HISS": {"amorphous Si₃N₄": {"valence": 0.0, "conduction": 5.27}, "amorphous SiO₂": {"valence": -2.93, "conduction": 5.61}}, "TASK": {"amorphous Si₃N₄": {"valence": 0.0, "conduction": 4.51}, "amorphous SiO₂": {"valence": -2.65, "conduction": 5.85}}, "r²SCAN": {"amorphous Si₃N₄": {"valence": 0.0, "conduction": 3.55}, "amorphous SiO₂": {"valence": -2.48, "conduction": 3.88}}}, "lowest held charges as the Fermi level rises through the gap of amorphous Si₃N₄": {"HSE06": ["+2", "0", "−1"], "HISS": ["+2", "0", "−1"], "TASK": ["0", "−1"], "r²SCAN": ["0", "−1"]}, "charge_transition_levels": [{"charges": "+2/+1", "eV": {"HSE06": 0.4, "HISS": 0.9, "TASK": -0.28, "r²SCAN": -0.32}, "against amorphous Si₃N₄": {"in the gap": ["HSE06", "HISS"], "under the valence edge": ["TASK", "r²SCAN"]}, "in_HSE06": {"both_charges_can_be_the_lowest": false, "mass_weighted_distortion_angstrom_root_u": 3.9, "from the edges of amorphous Si₃N₄, eV": {"over_valence": 0.4, "under_conduction": 4.04}, "from the edges of amorphous SiO₂, eV": {"over_valence": 3.12, "under_conduction": 4.35}, "at the fixed atoms of charge +2": {"vertical_level_eV": 2.7, "relaxation_energy_eV": 2.29}, "eV in a cell of twice the area": 0.47}}, {"charges": "+2/0", "eV": {"HSE06": 0.16, "HISS": 0.71, "TASK": -0.47, "r²SCAN": -0.48}, "against amorphous Si₃N₄": {"in the gap": ["HSE06", "HISS"], "under the valence edge": ["TASK", "r²SCAN"]}, "in_HSE06": {"both_charges_can_be_the_lowest": true, "mass_weighted_distortion_angstrom_root_u": 9.5, "note": "The two charges differ in their bonds, so the distortion and any relaxation energy include that rebonding, which may have a barrier.", "from the edges of amorphous Si₃N₄, eV": {"over_valence": 0.16, "under_conduction": 4.28}, "from the edges of amorphous SiO₂, eV": {"over_valence": 2.88, "under_conduction": 4.59}, "eV in a cell of twice the area": 0.2}}, {"charges": "+1/0", "eV": {"HSE06": -0.08, "HISS": 0.52, "TASK": -0.66, "r²SCAN": -0.64}, "against amorphous Si₃N₄": {"under the valence edge": ["HSE06", "TASK", "r²SCAN"], "in the gap": ["HISS"]}, "in_HSE06": {"both_charges_can_be_the_lowest": false, "mass_weighted_distortion_angstrom_root_u": 6.3, "note": "The two charges differ in their bonds, so the distortion and any relaxation energy include that rebonding, which may have a barrier.", "from the edges of amorphous Si₃N₄, eV": {"over_valence": -0.08, "under_conduction": 4.52}, "from the edges of amorphous SiO₂, eV": {"over_valence": 2.64, "under_conduction": 4.83}, "at the fixed atoms of charge +1": {"vertical_level_eV": 2.8, "relaxation_energy_eV": 2.88}, "eV in a cell of twice the area": -0.08}}, {"charges": "0/−1", "eV": {"HSE06": 4.13, "HISS": 4.73, "TASK": 4.01, "r²SCAN": 3.45}, "against amorphous Si₃N₄": {"in the gap": ["HSE06", "HISS", "TASK", "r²SCAN"]}, "in_HSE06": {"both_charges_can_be_the_lowest": true, "mass_weighted_distortion_angstrom_root_u": 4.7, "that without the shift of the whole amorphous Si₃N₄ against the rest": 4.0, "from the edges of amorphous Si₃N₄, eV": {"over_valence": 4.13, "under_conduction": 0.31}, "from the edges of amorphous SiO₂, eV": {"over_valence": 6.85, "under_conduction": 0.62}, "at the fixed atoms of charge −1": {"vertical_level_eV": 2.66, "relaxation_energy_eV": 1.47}, "eV in a cell of twice the area": 4.12}}], "U = E(q+1) + E(q−1) − 2E(q), in eV, by q": {"+1": {"HSE06": -0.48, "HISS": -0.38, "TASK": -0.38, "r²SCAN": -0.32}, "0": {"HSE06": 4.21, "HISS": 4.21, "TASK": 4.67, "r²SCAN": 4.09}}, "charge_states": [{"charge": "+2", "formation_energy_eV": {"HSE06": 5.6, "HISS": 5.01, "r²SCAN": 7.02}, "in_HSE06": {"net_spin_moment_mu_B": 0, "atoms": [{"atom": "Si185", "bonds_angstrom": {"O207": 1.552, "O237": 1.563, "O226": 1.578}, "bond_angles_degrees": [116.9, 118.8, 124.0], "iao_charge": 1.91, "iao_charge_in_the_clean_stack": 1.85}, {"atom": "Si150", "bonds_angstrom": {"O193": 1.576, "O212": 1.596, "N39": 1.645}, "bond_angles_degrees": [112.5, 119.7, 127.1], "iao_charge": 1.73, "iao_charge_in_the_clean_stack": 1.76}], "distances_across_the_defect_angstrom": {"Si185–Si150": 4.35}, "largest_move_of_a_host_atom_angstrom": {"within 5 Å": 0.73, "beyond": 0.21}, "localised_orbitals": [{"eV": 2.05, "spin": "both", "filling": 0.0, "share_on_the_near_atoms": 0.85, "largest_shares": {"Si185": 0.37, "O226": 0.11, "O237": 0.1, "O207": 0.09}}, {"eV": 2.76, "spin": "both", "filling": 0.0, "share_on_the_near_atoms": 0.88, "largest_shares": {"Si185": 0.42, "O237": 0.1, "O226": 0.09, "O207": 0.09}}, {"eV": 3.05, "spin": "both", "filling": 0.0, "share_on_the_near_atoms": 0.8, "largest_shares": {"Si150": 0.38, "N39": 0.1, "O193": 0.08, "O212": 0.08}}], "included_correction_for_periodic_images_eV": 0.73, "near_atoms_angstrom": {"Si185": [1.52, 1.58, 0.37], "O226": [2.15, 0.27, 0.98], "Si150": [-0.31, -2.05, -1.18], "O237": [1.48, 1.7, -1.19], "O193": [-1.49, -2.12, -0.14], "N39": [-0.48, -1.14, -2.55], "O212": [1.04, -2.72, -0.64], "O207": [0.82, 2.68, 1.22], "O256": [-2.77, -1.27, 1.94], "O213": [-2.14, 2.46, -1.67], "Si174": [-2.91, -2.25, 0.69], "O249": [-3.64, 0.38, -1.27], "Si114": [3.79, -0.18, 0.94], "O223": [-2.27, 1.04, 3.08], "Si192": [1.4, 2.81, -2.46], "Si107": [-2.06, -1.07, -3.36], "O196": [-0.12, 2.85, -3.03]}}, "change of HSE06's formation energy in a cell of twice the area, eV": -0.07}, {"charge": "+1", "formation_energy_eV": {"HSE06": 6.01, "HISS": 5.91, "r²SCAN": 6.7}, "in_HSE06": {"net_spin_moment_mu_B": 1, "atoms": [{"atom": "Si185", "bonds_angstrom": {"O207": 1.62, "O237": 1.628, "O226": 1.635}, "bond_angles_degrees": [108.9, 111.9, 116.1], "iao_charge": 1.43, "iao_charge_in_the_clean_stack": 1.85}, {"atom": "Si150", "bonds_angstrom": {"O193": 1.577, "O212": 1.596, "N39": 1.651}, "bond_angles_degrees": [113.6, 119.9, 125.5], "iao_charge": 1.7, "iao_charge_in_the_clean_stack": 1.76}], "distances_across_the_defect_angstrom": {"Si185–Si150": 3.63}, "largest_move_of_a_host_atom_angstrom": {"within 5 Å": 0.49, "beyond": 0.12}, "hirshfeld_spins": {"Si185": 0.6}, "hyperfine_couplings_MHz": [{"atom": "Si185", "isotope": "Si-29", "isotropic": -949.3, "principal_values": [-1043.4, -902.5, -902.1]}, {"atom": "O226", "isotope": "O-17", "isotropic": -117.1, "principal_values": [-135.2, -108.6, -107.4]}, {"atom": "O207", "isotope": "O-17", "isotropic": -80.3, "principal_values": [-94.4, -73.7, -72.7]}, {"atom": "O237", "isotope": "O-17", "isotropic": -72.4, "principal_values": [-92.1, -63.0, -62.0]}], "localised_orbitals": [{"eV": -0.71, "spin": "up", "filling": 1.0, "share_on_the_near_atoms": 0.88, "largest_shares": {"Si185": 0.5, "O226": 0.08, "O237": 0.08}}, {"eV": 2.12, "spin": "down", "filling": 0.0, "share_on_the_near_atoms": 0.94, "largest_shares": {"Si185": 0.38, "Si150": 0.2, "O226": 0.07, "O237": 0.06}}, {"eV": 3.25, "spin": "up", "filling": 0.0, "share_on_the_near_atoms": 0.89, "largest_shares": {"Si150": 0.42, "Si185": 0.13, "O212": 0.09, "N39": 0.08}}, {"eV": 4.04, "spin": "down", "filling": 0.0, "share_on_the_near_atoms": 0.79, "largest_shares": {"Si150": 0.26, "Si185": 0.21, "O212": 0.07, "N39": 0.05}}], "included_correction_for_periodic_images_eV": 0.17, "near_atoms_angstrom": {"Si185": [1.08, 1.23, 0.31], "Si150": [-0.26, -1.84, -1.07], "O226": [2.16, 0.19, 0.96], "O193": [-1.49, -2.04, -0.1], "O237": [1.51, 1.68, -1.2], "N39": [-0.48, -1.08, -2.52], "O212": [1.04, -2.66, -0.64], "O207": [0.77, 2.57, 1.18], "O213": [-2.14, 2.48, -1.67], "O256": [-2.81, -1.29, 2.0], "Si174": [-2.92, -2.24, 0.71], "Si114": [3.75, -0.19, 0.94], "O249": [-3.65, 0.39, -1.27], "Si192": [1.42, 2.78, -2.4], "O223": [-2.26, 1.02, 3.12], "Si107": [-2.05, -1.05, -3.34], "O196": [-0.1, 2.87, -3.03]}}, "change of HSE06's formation energy in a cell of twice the area, eV": 0.0, "higher_forms_without_the_electronic_search": {"r²SCAN": [{"eV_higher": 0.31, "net_spin_moment_mu_B": 1}]}}, {"charge": "0", "formation_energy_eV": {"HSE06": 5.93, "HISS": 6.43, "r²SCAN": 6.06}, "in_HSE06": {"net_spin_moment_mu_B": 0, "atoms": [{"atom": "Si185", "bonds_angstrom": {"O237": 1.645, "O226": 1.647, "O207": 1.685, "Si150": 2.585}, "bond_angles_degrees": [94.4, 99.9, 101.4, 107.1, 113.6, 140.1], "iao_charge": 1.36, "iao_charge_in_the_clean_stack": 1.85}, {"atom": "Si150", "bonds_angstrom": {"O193": 1.651, "O212": 1.672, "N39": 1.742, "Si185": 2.585}, "bond_angles_degrees": [105.3, 105.3, 107.9, 108.4, 111.0, 118.8], "iao_charge": 1.34, "iao_charge_in_the_clean_stack": 1.76}], "distances_across_the_defect_angstrom": {"Si185–Si150": 2.58}, "new_bonds_angstrom": {"Si150–Si185": 2.58}, "largest_move_of_a_host_atom_angstrom": {"within 5 Å": 0.32, "beyond": 0.12}, "localised_orbitals": [{"eV": 4.78, "spin": "both", "filling": 0.0, "share_on_the_near_atoms": 0.69, "largest_shares": {"Si185": 0.25, "Si150": 0.16, "O207": 0.09, "O212": 0.05}}], "included_correction_for_periodic_images_eV": 0.0, "near_atoms_angstrom": {"Si185": [1.02, 0.94, 0.16], "Si150": [-0.09, -1.19, -0.8], "O193": [-1.44, -1.79, -0.06], "O226": [2.21, 0.11, 0.95], "O237": [1.52, 1.65, -1.23], "O207": [0.63, 2.28, 1.1], "N39": [-0.47, -0.89, -2.47], "O212": [1.06, -2.4, -0.65], "Si174": [-2.83, -2.18, 0.69], "O213": [-2.16, 2.51, -1.67], "O256": [-2.86, -1.34, 2.06], "Si114": [3.78, -0.26, 0.93], "O249": [-3.66, 0.42, -1.28], "Si192": [1.42, 2.8, -2.38], "Si107": [-2.0, -0.98, -3.26], "O223": [-2.25, 0.98, 3.14], "O196": [-0.1, 2.89, -3.01]}}, "change of HSE06's formation energy in a cell of twice the area, eV": 0.0}, {"charge": "−1", "formation_energy_eV": {"HSE06": 10.06, "HISS": 11.16, "r²SCAN": 9.51}, "in_HSE06": {"net_spin_moment_mu_B": 1, "atoms": [{"atom": "Si185", "bonds_angstrom": {"O237": 1.71, "O226": 1.71, "O207": 1.779, "Si150": 2.62}, "bond_angles_degrees": [91.5, 95.1, 95.1, 101.1, 105.7, 160.9], "iao_charge": 1.02, "iao_charge_in_the_clean_stack": 1.85}, {"atom": "Si150", "bonds_angstrom": {"O193": 1.691, "O212": 1.718, "N39": 1.8, "Si185": 2.62}, "bond_angles_degrees": [100.4, 102.0, 110.1, 111.5, 113.3, 118.1], "iao_charge": 1.14, "iao_charge_in_the_clean_stack": 1.76}], "distances_across_the_defect_angstrom": {"Si185–Si150": 2.62}, "new_bonds_angstrom": {"Si150–Si185": 2.62}, "largest_move_of_a_host_atom_angstrom": {"within 5 Å": 0.35, "beyond": 0.12}, "hirshfeld_spins": {"Si185": 0.44, "Si150": 0.24, "O207": 0.08}, "hyperfine_couplings_MHz": [{"atom": "Si185", "isotope": "Si-29", "isotropic": -920.9, "principal_values": [-991.0, -891.3, -880.5]}, {"atom": "Si150", "isotope": "Si-29", "isotropic": -835.4, "principal_values": [-884.0, -813.6, -808.5]}, {"atom": "O207", "isotope": "O-17", "isotropic": -146.3, "principal_values": [-163.1, -138.8, -137.1]}, {"atom": "O212", "isotope": "O-17", "isotropic": -76.3, "principal_values": [-89.0, -70.3, -69.5]}], "localised_orbitals": [{"eV": 0.05, "spin": "up", "filling": 1.0, "share_on_the_near_atoms": 0.7, "largest_shares": {"N39": 0.21, "Si185": 0.18, "Si150": 0.11, "N3": 0.06}}, {"eV": 0.5, "spin": "down", "filling": 1.0, "share_on_the_near_atoms": 0.9, "largest_shares": {"Si185": 0.28, "Si150": 0.22, "N39": 0.13, "O226": 0.08}}, {"eV": 3.54, "spin": "up", "filling": 1.0, "share_on_the_near_atoms": 0.94, "largest_shares": {"Si185": 0.39, "Si150": 0.26, "O207": 0.08}}], "included_correction_for_periodic_images_eV": 0.19, "near_atoms_angstrom": {"Si185": [0.83, 0.96, 0.27], "Si150": [0.0, -1.28, -0.79], "O193": [-1.44, -1.86, -0.11], "O226": [2.14, 0.17, 1.02], "O237": [1.45, 1.6, -1.19], "N39": [-0.48, -1.02, -2.51], "O207": [0.82, 2.52, 1.13], "O212": [1.0, -2.67, -0.63], "Si174": [-2.8, -2.17, 0.67], "O213": [-2.17, 2.47, -1.68], "O256": [-2.83, -1.3, 2.03], "Si114": [3.7, -0.18, 0.94], "Si192": [1.4, 2.72, -2.34], "O249": [-3.68, 0.39, -1.28], "Si107": [-2.01, -1.06, -3.27], "O223": [-2.25, 1.02, 3.14], "O196": [-0.1, 2.85, -3.03]}}, "change of HSE06's formation energy in a cell of twice the area, eV": -0.01, "higher_forms_without_the_electronic_search": {"r²SCAN": [{"eV_higher": 1.21, "net_spin_moment_mu_B": 1}]}}], "to_add_to_HSE06's_formation_energies_eV": {"with O from amorphous SiO₂ that is in equilibrium with the element Si": -4.29}, "HSE06's levels beyond that range, without the electronic search, eV": {"−1/−2": 5.14}, "agreement_of_the_functionals": {"formation_energies_of_one_sign": "4 of 4"}, "run_times": ["r²SCAN relaxation in our DFT code (264 atoms): 46 s on 16 vCPUs (AMD EPYC).", "search of the defect's forms with the learned potential PET-MAD, 2 runs (263 atoms): 216 to 276 s each on 16 vCPUs (Intel Xeon).", "r²SCAN single point with a search for lower states in our DFT code (264 atoms): 84 s on 16 vCPUs (AMD EPYC).", "r²SCAN rough single points on the proposed forms in our DFT code, 2 runs (263 atoms): 79 to 130 s each on 16 vCPUs (AMD EPYC 9755).", "r²SCAN relaxation in our DFT code, 18 runs (263 atoms): 10 to 32 s each on one H100.", "relaxations with a learned potential, and not DFT, 8 runs (263 atoms): 8 to 16 s each on one shared H100.", "r²SCAN single point with a search for lower states in our DFT code, 4 runs (263 atoms): 10 to 15 s each on one H100.", "HSE06 relaxation in our DFT code, 2 runs (264 to 528 atoms): 16 to 35 s each on one H200.", "HSE06 single point with a search for lower states in our DFT code, 9 runs (263 to 264 atoms): 29 to 58 s each on one H100.", "HSE06 relaxation in our DFT code, 9 runs (263 to 527 atoms): 13 to 68 s each on one H100.", "HISS single point with a search for lower states in our DFT code, 4 runs (263 atoms): 42 to 44 s each on one H100.", "HISS single point with a search for lower states in our DFT code (264 atoms): 40 s on one H200.", "TASK single point with a search for lower states in our DFT code, 4 runs (263 atoms): 11 to 13 s each on one H100.", "TASK single point with a search for lower states in our DFT code (264 atoms): 91 s on 16 vCPUs (AMD EPYC)."]}